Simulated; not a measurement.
{"formula": "Sc2SnTe4", "space_group": "C2/m", "property": "lattice thermal conductivity", "of": {"temperature_K": 600}, "method": {"name": "the phonons' Boltzmann equation with three-phonon, four-phonon and isotope scattering but none by electrons, and wave-like tunnelling between branches, on forces from r²SCAN+rVV10", "program": "The DFT code, phono3py 4.13 and FourPhonon 1.3, with our own scripts for the force constants", "known_error": "In our tests near 300 K, some in PBEsol, crystals that were too anharmonic for this method or had imaginary modes came out at 0.3 to 4 times the measured value."}, "notes": ["The crystal is taken as perfectly ordered, and any mixing of its elements on one kind of site, as in a solid solution, would usually lower the conductivity, and greatly if their masses differ widely.", "An element's sites are numbered in the order in which the structure lists them.", "The supercells' electrons are smeared by 0.2 eV, which weakens any anomaly that comes from the Fermi surface.", "Wavevectors q are in the reciprocal axes of the conventional cell.", "The values leave out spin–orbit coupling."], "caution": "Some of these results are doubtful; see the notes after them.", "values": {"conductivity_W_per_m_K": null}, "structure": {"cell": {"a": 16.125, "b": 4.199, "c": 7.226, "beta": 114.55}, "sites": [["Sc", "4i", 0.259, 0, 0.278], ["Sn", "2a", 0, 0, 0], ["Te", "4i", 0.129, 0, 0.4681], ["Te", "4i", 0.3565, 0, 0.0145]], "relaxed_in": "r²SCAN+rVV10", "starting_structure": "a calculated one from the Alexandria database"}, "ground_state": {"method": "r²SCAN+rVV10", "program": "dft", "energy_above_hull_meV_per_atom": 44, "magnetic_order": "none"}, "notes_on_the_results": {"notes": ["The conductivity isn't settled, since in displacements as large as thermal motion's at 600 K the cubic forces are 31.8% of the harmonic ones, and we trust force constants of the lattice at rest only up to 30%. Its phonons' widths are on average 6.7% of their frequencies. The fitted force constants give no imaginary phonon.", "The solution itself came to 0.74 W/(m K), as a mean over directions. That and the figures below may be far off, and count as no values. In our tests, crystals that were too anharmonic mostly came out at 0.4 to 0.9 times their measured conductivities, but CuI at 4 times. The force constants were fitted to the forces in 206 randomly displaced supercells, without the long-range forces of Born charges, which need a gap.", "By direction, the solution came to 0.59 W/(m K) along a, 0.94 along b and 0.69 along c.", "In r²SCAN+rVV10 the crystal has no gap, or one of under 0.1 eV. Heat that electrons carry, which is most of a good metal's, is left out, and so is their scattering of phonons. In our test, InAs, InSb and black phosphorus, whose calculated gaps are under 0.1 eV, came within 13% of their measured conductivities. Cu, TiC and θ-TaN came within 15% of the lattice's part in published calculations that have that scattering, but W was 4 times as high. Al was about 2 to 3.5 times as high as published even without it. TiN, HfN, TaC and NbC, which were checked for their high values, were 4 to 9 times as high as published lattice parts.", "The heat capacity is 1.29 MJ/(m³ K). In displacements as large as classical thermal motion's, the cubic forces are 32% of the harmonic ones. The strongest bonds set that figure, which says little of a loosely held atom. Over all the modes, most of which carry little heat, the phonons' widths are on average 6.7% of their frequencies. Four-phonon collisions make 15% of the scattering of those that carry the heat.", "Half of the heat is carried by phonons below 33 cm⁻¹, and nine tenths below 89, in a spectrum that reaches 249 and whose widest gap runs from 134 to 167. Half is carried by free paths of over 8.0 nm, in modes that hold 1.2% of the heat capacity. Half is carried by phonons that are faster than 1.7 km/s, and half by those that live longer than 4.7 ps. These medians follow whichever modes still carry the heat, so more scattering can raise them.", "By frequency, in steps of 20 cm⁻¹ from zero, the shares of the heat are 26, 35, 17, 9, 5, 2, 0, 0 and 1%, with 5% above 180. By branch, counted from the lowest at each wavevector, the first 6 carry 21, 28, 26, 4, 4 and 3%, and the other 15 together 15%.", "These are the 8 modes with the largest shares of the heat on this mesh of 1,530 wavevectors, each with its number of equivalent wavevectors, its frequency, speed and lifetime, and their joint share: branch 3 at q = (0, 1/17, 0), ×2, 17 cm⁻¹, 3.6 km/s, 28 ps, 2.7%; branch 2 at q = (1/5, 0, −1/9), ×2, 11 cm⁻¹, 1.8 km/s, 75 ps, 2.1%; branch 2 at q = (1/5, 1/17, −1/9), ×4, 14 cm⁻¹, 1.9 km/s, 34 ps, 1.7%; branch 3 at q = (0, 0, 1/9), ×2, 20 cm⁻¹, 3.4 km/s, 17 ps, 1.6%; branch 3 at q = (1/5, 0, −1/9), ×2, 19 cm⁻¹, 3.3 km/s, 17 ps, 1.6%; branch 2 at q = (0, 1/17, 0), ×2, 10 cm⁻¹, 2.1 km/s, 44 ps, 1.5%; branch 3 at q = (1/5, 1/17, −1/9), ×4, 25 cm⁻¹, 3.3 km/s, 10 ps, 1.5%; branch 2 at q = (1/5, 1/17, 0), ×4, 13 cm⁻¹, 2.0 km/s, 30 ps, 1.5%. The modes nearest Γ also stand for the longer waves that the mesh misses, so their shares, and those of the lowest frequencies, depend on the mesh. The four-phonon rates are sampled at random, so the lifetime and share of a mode that is scattered mostly that way can be far off.", "It would be 16% higher without four-phonon scattering, the same with one isotope of each element, and the same by relaxation times, which treat every collision as resisting the flow. Tunnelling between modes gives 21% of it, or 0.16 W/(m K), which is left out of the shares of the heat above. Our own correction for the longest sound waves, which phono3py's mesh samples poorly, gives 9% of the conductivity. In grains of 100 nm, whose walls scatter every phonon, it is 0.64 W/(m K), or 86% as much. That includes 0.16 W/(m K) of tunnelling, which was calculated again with the walls' scattering added to the modes' widths. Of the heat in those grains, tunnelling aside, half is carried below 37 cm⁻¹ and nine tenths below 96, and the lowest three branches carry 70%. With tunnelling, the conductivity within such a grain is 0.51 W/(m K) along a, 0.82 along b and 0.57 along c. Tunnelling isn't calculated again for the mean values without four-phonon scattering and with one isotope of each element, but is held at 0.16 W/(m K).", "By the fitted force constants, the lowest optical mode at Γ is 58 cm⁻¹, moving the atoms mostly along b, with 72% of its kinetic energy on Sn and 22% on Te (22% on Te1); and the lowest mode of the waves that double the cell, at q = (0, 0, 1/2), is 23 cm⁻¹, with 70% of its kinetic energy on Te (49% on Te2 and 21% on Te1) and 21% on Sn. Under 40 cm⁻¹ the fit can be off by tens of cm⁻¹, and can hide a weak instability. A mode can be low because its atoms are heavy, so these shares needn't show which atom is held most loosely.", "At 600 K its phonons are strongly damped. Heat then also shifts their frequencies, which is left out, and can change the value by a third or more.", "A separate calculation of its harmonic spectrum, by frozen waves, found no imaginary mode at its own wavevectors.", "The remaining notes are on the crystal's structure and ground state.", "In r²SCAN+rVV10, a gap as narrow as this crystal's is often half the real one, or less."]}, "run_times": {"this_property": ["Drawing of randomly displaced supercells: 2 s on 4 vCPUs (AMD EPYC).", "r²SCAN+rVV10 single point, 158 runs: from 17 s (21 atoms, 3×3×3 k-mesh) to 3.0 min (35 atoms, 48 k-points) on 4 vCPUs, summing to 2.7 h.", "r²SCAN+rVV10 single point, 45 runs: from 8 s (21 atoms, 3×3×3 k-mesh) to 43 s (35 atoms, 24 k-points) on 16 vCPUs, summing to 16 min.", "r²SCAN+rVV10 single point, 7 runs: from 3 s (28 atoms, 3×3×3 k-mesh) to 3 s (35 atoms, 18 k-points) on one H100 GPU, summing to 23 s.", "phono3py and FourPhonon, phonon Boltzmann transport with three-phonon scattering and randomly sampled four-phonon processes, after a fit of force constants to given forces (7 atoms, 1,530 three-phonon q-points): 5.9 min on 16 vCPUs (AMD EPYC).", "Together these used 16 vCPU-hours and 23 s of an H100."]}}